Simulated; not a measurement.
{"formula": "C8H16CoO12", "space_group": "P-1", "property": "orbital make-up of the electronic states", "method": {"name": "r²SCAN+U+rVV10 (U = 2.3 eV on Co), with Löwdin's projections of the states", "program": "our DFT code", "known_error": "In our tests on eleven compounds of Cr to Ni, VASP's U, which acts on other orbitals than our DFT code's, gave the d states 1 to 9 points more of the valence edge, in one made the lowest empty state another band's, and moved the d states' centre up by up to 0.4 eV and the anion's p down by up to 0.6 in the five where those were compared, while another choice of orbitals often changes a share by 10 to 60% of itself."}, "notes": ["Our DFT code projects the states on free atoms' orbitals, made orthogonal by Löwdin's method, and our own script averages over energy, so counts and shares are approximate.", "A shell's centre is the mean energy of the middle 80% of its filled states, over all its element's atoms, and its marks are the means around their 10% and 90% points. Its count includes its share of the bonds, so a formally empty shell has one too.", "What a shell has below the lowest energy that is counted, as in the 2s bands of N, O and F, is left out, so its count can be short.", "Energies are from the valence-band top, and states are counted down to −12 eV. A shell may have gaps between its marks, so its centre is a mean and needn't be a level. Weight in a distant band can pull a mark far out, and the centre too.", "The U lowers the filled states of the shell that it acts on and raises the empty ones, so these figures depend on its size.", "The shares of the highest filled and the lowest empty state are means over any states that are degenerate with them. Those within 0.3 eV can differ, since a flatter band nearby can outweigh that state.", "The rest of the states lies in shells that aren't named, such as most elements' outer s, or in no orbital, as between the atoms. Most metals' empty p shells aren't projected on, so their neighbours' counts and shares take in part of that weight.", "The remaining notes are on the crystal's structure and ground state.", "In our tests on oxides, the gap in r²SCAN with a U missed measured ones by 0.5 eV on average, and was about as often too wide as too narrow.", "r²SCAN+U+rVV10 can choose the wrong magnetic order, or give one to a crystal that really has none."], "caution": "The crystal's structure or ground state is in some doubt; see the notes after the results.", "values": {"filled_shells": {"Co 3d": {"electrons_per_atom": 7.2, "centre_eV": -2.87, "lower_mark_eV": -6.0, "upper_mark_eV": -1.0}, "H 1s": {"electrons_per_atom": 0.4, "centre_eV": -8.09, "lower_mark_eV": -9.9, "upper_mark_eV": -5.0}, "C 2p": {"electrons_per_atom": 2.3, "centre_eV": -5.68, "lower_mark_eV": -9.8, "upper_mark_eV": -1.4}, "O 2p": {"electrons_per_atom": 4.9, "centre_eV": -5.14, "lower_mark_eV": -9.1, "upper_mark_eV": -2.2}}, "shares_within_0.3_eV_of_the_valence_band_top_percent": {"C 2p": 70, "O 2p": 28, "the rest": 1}, "shares_within_0.3_eV_of_the_conduction_band_bottom_percent": {"C 2p": 68, "O 2p": 24, "Co 3d": 4, "H 1s": 1, "the rest": 3}, "shares_of_the_highest_filled_state_percent": {"C 2p": 73, "O 2p": 26, "the rest": 1}, "shares_of_the_lowest_empty_state_percent": {"C 2p": 67, "O 2p": 25, "Co 3d": 4, "the rest": 3}}, "structure": {"cell": {"a": 6.619, "b": 8.53, "c": 12.213, "alpha": 87.95, "beta": 85.75, "gamma": 71.15}, "sites": [["Co", "2i", 0.0309, 0.4971, 0.2042], ["H", "2i", 0.1199, 0.7322, 0.8885], ["H", "2i", 0.1235, 0.2019, 0.1446], ["H", "2i", 0.1013, 0.3125, 0.9742], ["H", "2i", 0.1305, 0.2136, 0.8625], ["H", "2i", 0.1702, 0.6954, 0.4907], ["H", "2i", 0.1708, 0.9125, 0.7365], ["H", "2i", 0.2533, 0.6119, 0.6915], ["H", "2i", 0.2737, 0.4446, 0.6356], ["H", "2i", 0.2612, 0.3742, 0.4302], ["H", "2i", 0.4235, 0.8529, 0.8648], ["H", "2i", 0.3345, 0.6055, 0.1228], ["H", "2i", 0.3646, 0.8847, 0.162], ["H", "2i", 0.3685, 0.7966, 0.9835], ["H", "2i", 0.4255, 0.4113, 0.1074], ["H", "2i", 0.4307, 0.2555, 0.8826], ["H", "2i", 0.5002, 0.8398, 0.3355], ["C", "2i", 0.002, 0.0847, 0.5951], ["C", "2i", 0.0086, 0.1756, 0.695], ["C", "2i", 0.0955, 0.8284, 0.4956], ["C", "2i", 0.0976, 0.9114, 0.5907], ["C", "2i", 0.3116, 0.1669, 0.305], ["C", "2i", 0.4092, 0.0822, 0.405], ["C", "2i", 0.4086, 0.1727, 0.4996], ["C", "2i", 0.5013, 0.9104, 0.4073], ["O", "2i", 0.0138, 0.2952, 0.1094], ["O", "2i", 0.0625, 0.6693, 0.308], ["O", "2i", 0.0889, 0.09, 0.7789], ["O", "2i", 0.1575, 0.3095, 0.897], ["O", "2i", 0.2183, 0.3229, 0.3107], ["O", "2i", 0.1948, 0.8255, 0.678], ["O", "2i", 0.2536, 0.4984, 0.7067], ["O", "2i", 0.295, 0.5078, 0.1059], ["O", "2i", 0.3232, 0.0867, 0.2181], ["O", "2i", 0.3234, 0.3399, 0.5027], ["O", "2i", 0.3629, 0.7762, 0.9045], ["O", "2i", 0.4117, 0.7845, 0.1178]], "relaxed_in": "r²SCAN+U+rVV10 (U = 2.3 eV on Co)", "starting_structure": "a measured one from the Crystallography Open Database"}, "ground_state": {"method": "r²SCAN+U+rVV10", "program": "our DFT code", "energy_above_hull_meV_per_atom": 83, "magnetic_order": "antiferromagnetic", "kind_of_order_is_decided_in_this_method": false}, "notes_on_the_results": {"notes": ["The remaining notes are on the crystal's structure and ground state.", "Its volume ends 7% smaller than in the measured structure from which it began. The calculation leaves out thermal and zero-point expansion.", "The magnetic order is undecided, since the lowest states are too close to rank with confidence.", "The electrons with a U may settle in several states, and this is the lowest that a search found in this cell."]}, "run_times": {"this_property": ["Our DFT code, r²SCAN+U+rVV10 single point with density of states (74 atoms, 36 k-points, 315-point k-mesh for the density of states, spin-polarised): 15 min on 16 vCPUs (AMD EPYC)."]}}